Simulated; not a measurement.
{"material": "amorphous Cu₅₇Y₄₃", "nominal_atomic_percent": {"Cu": 57.0, "Y": 43.0}, "how_its_cells_were_made": "The learned potential PET-MAD-S 1.6 cooled 6 melts of about 100 atoms (starting temperature 1500 to 1700 K) at 12 to 14 K/ps, with its pressure corrected to DFT's, to 45% of their starting temperature, and then to 300 K in a few ps. VASP, in r²SCAN at one k-point, without spin, then relaxed each glass's atoms and volume at 0 K. So fast a quench leaves more disorder than a real glass has, and the composition may really crystallise or unmix.", "cells": 6, "density": {"method": "The volume that VASP's r²SCAN gave after the learned potential's quench.", "known_error": "Against 31 measured amorphous metals it was 3% high on average, and its root-mean-square error in a change was 9%.", "g_per_cm3": 6.12}, "resistivity": {"method": "Calculated by the Kubo–Greenwood formula, in r²SCAN without spin, by our plane-wave PAW DFT code, at 500 eV on a shifted 3×3×3 mesh. The formula's delta function is broadened to a half-width of 0.1 eV at 1/e of its height. The cells' conductivities are averaged over the axes and then over the cells. The structure is VASP's relaxed one, with no thermal motion, so the temperature enters only by the Fermi function. Spin–orbit coupling, localisation beyond the cell, and a real sample's impurities, voids and surfaces are left out.", "known_error": "It narrowly missed our bar on 93 measured amorphous metals with under 40% of Mn, Fe and Co. It was about 10% low on average, and the root-mean-square error of the logarithm was 26% (32% among films), against 53% for one constant. By a split made afterwards, the 71 that are based on transition metals give 21% against 28%, with 83% of clearly different pairs in the right order, where our bar is 85%. All ten that measure over 300 µΩ cm came out at 0.4 to 0.7 of that. Only one of the 93 held nitrogen, and none was a boride or phosphide of an early transition metal.", "numerical_tests": "In tests on other cells, a 4×4×4 mesh moved seven resistivities by −2 to +7%. In PBEsol, 200 atoms moved three glasses' by about 1%, and raised a better conductor's by 19%. Our own sum on VASP's matrix elements agreed within 3% in three cells, in r²SCAN and PBEsol.", "at_300_k_microohm_cm": 157.0, "its_standard_error_over_the_cells": 2.0, "by_cell_microohm_cm": {"1": 160.0, "2": 160.0, "3": 154.0, "4": 161.0, "5": 151.0, "6": 154.0}, "at_other_broadenings_microohm_cm": {"0.05 eV": 156.0, "0.2 eV": 156.0, "0.4 eV": 157.0}, "notes_on_the_results": {"cautions": ["Among the checked alloys that were calculated at 100 to 200 µΩ cm, one constant did as well as this method (22%), so a small difference from another such alloy may not be real."]}}, "thermal_conductivity": {"method": "The electrons' part is from the same Kubo–Greenwood sums, in r²SCAN without spin, by our plane-wave PAW DFT code. The vibrations' part is by the harmonic theory of Allen and Feldman, in r²SCAN without spin, by our plane-wave PAW DFT code. That relaxed the atoms of cells 1 and 2 again, and found the force constants by perturbation theory, at 500 eV and Γ with the levels smeared by 0.2 eV. They were interpolated to 4×4×4 wavevectors, and the theory's delta function was given a standard deviation of 0.41 meV. The structure is frozen at every temperature. Anharmonicity and the long free paths of sound waves are left out.", "known_error": "It failed our check on 17 totals from laboratories, with a root-mean-square error of the logarithm of 44%, against 42% for a guess from one resistivity for all. Without one paper's three Fe–Sn films, whose values are indirect, those are 27 and 39%. By a split made afterwards, the seven non-magnetic ones, all bulk glasses of Zr or Pd, give 9 and 15%, but are too few to judge by. The electrons' part has the resistivity's error. In five non-magnetic glasses the vibrations' part was 0.4 to 0.8 of what the measured total leaves after the Wiedemann–Franz law. Only room temperature was compared.", "total_at_300_k_w_per_m_k": 5.08, "electrons_part_at_300_k_w_per_m_k": 4.61, "their_lorenz_number_v2_per_k2": 2.41e-08, "vibrations_part_at_300_k_w_per_m_k": 0.47, "total_by_temperature_w_per_m_k": {"100 K": 1.97, "150 K": 2.78, "200 K": 3.55, "250 K": 4.32, "300 K": 5.08, "400 K": 6.62, "500 K": 8.17, "600 K": 9.72}}, "thermopower": {"method": "The same Kubo–Greenwood sums, in r²SCAN without spin, by our plane-wave PAW DFT code.", "known_error": "It isn't converged in the mesh or the broadening, and halving or doubling that flipped its sign in about a third of 270 alloys. In three papers' nine glasses, eight of them based on Ca or Ga, its sign was right, and its root-mean-square error was 4 µV/K, against 6 for guessing zero. It didn't follow their changes with composition.", "at_300_k_microvolt_per_k": 1.6, "its_standard_error_over_the_cells": 0.8, "at_other_broadenings_microvolt_per_k": {"0.05 eV": 0.3, "0.2 eV": 2.6}}, "density_of_states": {"method": "Our sums over the same levels, in r²SCAN without spin, by our plane-wave PAW DFT code, each broadened by exp(−x²/s²) with s = 0.15 eV, and counting both spins.", "known_error": "It wasn't checked against measurements. A measured Sommerfeld coefficient is larger than the bare one, by the electrons' coupling to vibrations and spins.", "at_the_fermi_level_per_ev_and_atom": 0.74, "bare_sommerfeld_coefficient_mj_per_k2_and_mole_of_atoms": 1.7, "by_depth_below_the_fermi_level_per_ev_and_atom": {"0.5 eV": 0.62, "1 eV": 0.47, "1.5 eV": 0.42, "2 eV": 0.5, "2.5 eV": 2.13, "3 eV": 3.43, "3.5 eV": 3.56, "4 eV": 2.34, "4.5 eV": 0.55, "5 eV": 0.28, "5.5 eV": 0.21, "6 eV": 0.14, "6.5 eV": 0.11, "7 eV": 0.07, "7.5 eV": 0.0, "8 eV": 0.0}}, "thermodynamics": {"method": "Our harmonic sums over the modes of cells 1 and 2, in r²SCAN without spin, by our plane-wave PAW DFT code, at constant volume and with no part for electrons or spins.", "known_error": "They weren't checked against measurements. They leave out anharmonicity, expansion, the glass transition and the configurational entropy.", "heat_capacity_j_per_g_k": {"100 K": 0.254, "150 K": 0.294, "200 K": 0.311, "250 K": 0.319, "300 K": 0.324, "400 K": 0.329, "500 K": 0.331, "600 K": 0.332}, "vibrational_entropy_at_300_k_j_per_k_and_mole_of_atoms": 40.8, "zero_point_energy_mev_per_atom": 23.1}, "run_times": ["r²SCAN ground state and Kubo–Greenwood sums in our DFT code, 6 runs (100 atoms): 357 to 414 s each on 16 vCPUs (AMD EPYC).", "r²SCAN relaxation, perturbation theory and Allen–Feldman sums in our DFT code, 2 runs (100 atoms): 3,560 to 3,996 s each on 16 vCPUs (AMD EPYC)."]}